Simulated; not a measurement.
{"formula": "Na2TlPaTe4", "space_group": "P2/m", "property": "spin–orbit splittings at the band edges", "method": {"name": "r²SCAN with spin–orbit coupling", "program": "dft", "known_error": "In our tests on 11 semiconductors with no atom heavier than tellurium, r²SCAN's split-off energies were typically 5% under the measured ones (in Carrier and Wei, arXiv:cond-mat/0403409), while its gaps are usually too narrow, and its spin splittings have had only one test against measurement (Sakano et al., arXiv:1205.3005)."}, "notes": ["The bands, and so the gap, were made self-consistent with spin–orbit coupling, with no atom moved.", "The crystal has an inversion, which with time reversal keeps every level twofold, so no band's spins are split.", "Coordinates of k are in the reciprocal axes of the conventional cell.", "The remaining notes are on the crystal's structure and ground state.", "Few compounds of Pa have been made, so a missing competing phase is likelier than usual.", "The ground state's two gaps alone don't show whether spin–orbit coupling has inverted the bands.", "With spin–orbit coupling a gap in r²SCAN+rVV10 is usually too narrow, unless the bands are inverted, so it needn't be nearer the real one than the gap without."], "caution": "Some of these results are doubtful; see the notes after them.", "values": {"r²SCAN_gap_without_the_coupling_eV": 0.37, "r²SCAN_gap_with_the_coupling_eV": 0.17, "valence_top_at": "zone-boundary point k = (0, 0, 0.5)", "conduction_bottom_at": "zone-boundary point k = (0.5, 0.5, −0.5)", "valence_spin_splitting_meV": 0, "valence_spin_splitting_coefficient_α_eV_Å": 0, "conduction_spin_splitting_meV": 0, "conduction_spin_splitting_coefficient_α_eV_Å": 0}, "structure": {"cell": {"a": 7.548, "b": 4.518, "c": 8.213, "beta": 108.95}, "sites": [["Na", "1a", 0, 0, 0], ["Na", "1f", 0, 0.5, 0.5], ["Tl", "1e", 0.5, 0.5, 0], ["Pa", "1g", 0.5, 0, 0.5], ["Te", "2m", 0.2623, 0, 0.7195], ["Te", "2n", 0.2665, 0.5, 0.276]], "relaxed_in": "r²SCAN+rVV10", "starting_structure": "a calculated one from the Alexandria database"}, "ground_state": {"method": "r²SCAN+rVV10", "program": "dft", "energy_above_hull_meV_per_atom": 33, "magnetic_order": "none"}, "notes_on_the_results": {"notes": ["In so narrow a gap the coupling may have inverted the bands, which this calculation doesn't check.", "Without the coupling, the conduction edge at the zone-boundary point k = (0.5, 0.5, −0.5) has three levels within 317 meV. With it, the second pair of levels there lies 423 meV higher than the first, and the third 685 meV higher. The closest fit to one threefold level has a split-off energy of 507 meV. That doesn't count as a value, since they may be unrelated f levels of Pa.", "Without the coupling, the valence edge isn't a threefold level that lies clear of the other bands, so it gets no split-off energy.", "The remaining notes are on the crystal's structure and ground state.", "In r²SCAN+rVV10, a gap as narrow as this crystal's is often half the real one, or less."]}, "run_times": {"this_property": ["r²SCAN single point, 2 runs (8 atoms): 9 s (36 k-points) and 10 s (140 k-points) on 4 vCPUs (Intel Xeon).", "r²SCAN single point with band energies (8 atoms, 96 k-points, bands at 158 k-points): 11 s on 16 vCPUs (Intel Xeon).", "r²SCAN single point with band energies (8 atoms, 96 k-points, bands at 31 k-points): 18 s on 4 vCPUs (Intel Xeon).", "r²SCAN+SOC single point with band energies (8 atoms, 54 k-points, with a search for the band edges over many further k-points): 12 s on 16 vCPUs (Intel Xeon).", "Together these used 8.6 vCPU-minutes."]}}